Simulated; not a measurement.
{"formula": "TiSi2", "space_group": "Cmcm", "property": "dilute substitutional solute", "of": {"solute": "La"}, "method": {"name": "r²SCAN supercell, relaxed in a fixed cell and corrected for its strain", "program": "dft", "known_error": "In pure non-magnetic metals, plain r²SCAN missed 22 measured heats of solution by 0.13 eV on average and up to 0.5, 32 changes of volume by 0.6 Å³ and up to 3.8, with transition metals' the worst, and 18 bindings with a vacancy by 0.07 eV and up to 0.2, and all three heats at saturation were 0.3 to 0.7 eV too high; no compound was checked."}, "notes": ["One atom of La took the place of one of Ti or Si in a supercell of 54 atoms that repeats every 9.3 Å, and the atoms were relaxed in the fixed cell. Each of three unlike sites was calculated.", "No site between the atoms was calculated. Each relaxation kept its starting symmetry, so a lower form with less would have been missed. Zero-point motion and the entropy of vibrations are left out.", "An element's sites are numbered in the order in which the structure lists them."], "caution": "Some of these results are doubtful; see the notes after them.", "values": {"replaces": "Ti", "heat_of_solution_from_its_element_eV": 1.75, "chemical_potential_of_the_replaced_atom_for_that_heat_from_its_element_eV": -1.64, "heat_of_solution_at_saturation_eV": 3.86, "change_of_volume_Å3_per_solute_atom": 24.4}, "structure": {"cell": {"a": 3.526, "b": 13.509, "c": 3.567}, "sites": [["Ti", "4c", 0, 0.1032, 0.25], ["Si", "4c", 0, 0.4417, 0.25], ["Si", "4c", 0, 0.7503, 0.25]], "relaxed_in": "r²SCAN", "starting_structure": "a calculated one from the Materials Project"}, "ground_state": {"method": "r²SCAN", "program": "dft", "energy_above_hull_meV_per_atom": 0, "magnetic_order": "none"}, "notes_on_the_results": {"notes": ["Its heat of solution on Ti is 1.75 eV, counted from double hcp La (space group P6_3/mmc). That is for the growth of the host that favours the solute most, with a chemical potential, counted from the element at 0 K, of −1.64 eV for Ti, in equilibrium with elemental Si. It would be 3.76 eV on Si1 and 4.50 eV on Si2, in the growth that favours each. At saturation the heat on Ti is 3.86 eV, with chemical potentials, counted from the elements at 0 K, of −2.02 eV for La and −1.54 eV for Ti, in equilibrium with solid LaSi₂ from the Materials Project. The higher that is, the less dissolves.", "Relaxing moves the nearest atoms: 10 Si by 0.14 Å outwards on average. By the cell's stress and the host's bulk modulus, each atom of La would swell the crystal by 24.4 Å³, or 172% of a mean atom's volume. For the fixed cell's strain, 0.23 eV has been taken off its energy there. For so large a misfit, larger cells changed the heats by up to 0.2 eV in our tests. No moment was put on the solute."]}, "run_times": {"this_property": ["Choice of a supercell: 3 s on 16 vCPUs (AMD EPYC).", "r²SCAN single point, 9 runs: from 13 s (6 atoms, 1,800 k-points) to 2.0 min (54 atoms, 200 k-points) on 16 vCPUs, summing to 9.2 min.", "r²SCAN relaxation in a fixed cell, 6 runs (54 atoms, 3×3×3 k-mesh): from 21 s (4 steps) to 67 s (10 steps) on 16 vCPUs, summing to 3.9 min.", "Together these used 3.5 vCPU-hours.", "Its runs, timed or not, include those on the perfect crystal, but not any shared ones behind its elements' energies and its competing phases."]}}